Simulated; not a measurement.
{"series": "A molecule breaks one of a surface atom's bonds (the etchant: HF; the proton's relay: none; the surface: β-Si₃N₄(0001) with 6.0 NH₂ and 6.0 NH per nm²; the site: 1; the atom's end groups: (NH₂); the atom's bonds to the solid: 3; the kind of bond: one to the solid)", "what_changes": "the bond", "about": "These values are gathered from the members' own records, and the series may have further members that aren't given here. A pair of members is compared in the methods that have both. The methods disagree on it if two put it in opposite orders, each by more than any stated margin, and it's otherwise too close to tell if one is within that margin. Signs are counted likewise. A percentage is null where the mean size is within the margin. Agreement between methods doesn't show that they're right.", "quantities": [{"quantity": "the adsorption energy, in eV", "methods_and_checks": ["Plane-wave PAW DFT on slabs in the DFT code, with no zero-point terms. A learned potential proposed the structures, r²SCAN+rVV10 converged them, and any other method is a single point on those. Where 17 saddles from the same search were set against experiments, mostly for small molecules on silicon and metals, r²SCAN+rVV10's energy from the gas was off by 0.38 eV on average (70% of their mean size), and too low in 16. Against seven measured activation energies of eliminations from silanes, halodisilanes and germanes in the gas, r²SCAN+rVV10 with zero-point terms was off by 0.18 eV on average (8%), and missed our mark on the changes between like reactions (0.28 eV off, or about 100% of their mean size). On those molecules ωB97M-V (7%) and CCSD(T) (5%) met our marks. The highest step of one atom's removal didn't predict the measured activation energies of eight whole etches of Si and SiO₂, and missed our mark. Three of those, all by halogens or their atoms, had a stage for which no path to a stable product was found, and the other five were off by 0.8 eV on average (about 80%). RPBE has no dispersion term, so can put a state that dispersion binds, as it does a large adsorbed molecule, far too high. The methods' agreement is therefore also counted without it. A value “on a cluster” is a hybrid's on the slab, corrected to the named method on a cluster that is cut from it, and so isn't independent of that hybrid's."], "members": [{"member": "to *N (a back bond)", "note": "Its own record lists a doubt.", "r²SCAN+rVV10": -0.8, "CCSD(T) on a cluster": -0.64, "HSE06-D3(BJ)": -0.72, "rev-vdW-DF2": -0.73, "RPBE": -0.5, "ωB97M-V": -0.68}, {"member": "to *NH (a back bond)", "note": "Its own record lists a doubt. The bond may stay as a dative one, so this is an addition across it.", "r²SCAN+rVV10": -0.8, "CCSD(T) on a cluster": -0.63, "HSE06-D3(BJ)": -0.72, "rev-vdW-DF2": -0.73, "RPBE": -0.5, "ωB97M-V": -0.67}], "agreement": {"margin": 0.03, "all methods but CCSD(T) on a cluster and RPBE": {"on_each_member's_sign": {"agree": 2, "disagree": 0}, "on_each_pair's_order": {"agree": 0, "disagree": 0, "too_close_to_tell": 1}}, "all methods": {"on_each_member's_sign": {"agree": 2, "disagree": 0}, "on_each_pair's_order": {"agree": 0, "disagree": 0, "too_close_to_tell": 1}}, "HSE06-D3(BJ) against r²SCAN+rVV10": {"on_each_member's_sign": {"agree": 2, "disagree": 0}, "on_each_pair's_order": {"agree": 0, "disagree": 0, "too_close_to_tell": 1}, "mean_difference": 0.08, "mean_absolute_difference_as_percent_of_the_mean_size": 10.0, "mean_absolute_difference_in_changes_between_members_as_percent_of_their_mean_size": null}, "rev-vdW-DF2 against r²SCAN+rVV10": {"on_each_member's_sign": {"agree": 2, "disagree": 0}, "on_each_pair's_order": {"agree": 0, "disagree": 0, "too_close_to_tell": 1}, "mean_difference": 0.07, "mean_absolute_difference_as_percent_of_the_mean_size": 8.8, "mean_absolute_difference_in_changes_between_members_as_percent_of_their_mean_size": null}, "ωB97M-V against r²SCAN+rVV10": {"on_each_member's_sign": {"agree": 2, "disagree": 0}, "on_each_pair's_order": {"agree": 0, "disagree": 0, "too_close_to_tell": 1}, "mean_difference": 0.125, "mean_absolute_difference_as_percent_of_the_mean_size": 15.6, "mean_absolute_difference_in_changes_between_members_as_percent_of_their_mean_size": null}, "CCSD(T) on a cluster against r²SCAN+rVV10": {"on_each_member's_sign": {"agree": 2, "disagree": 0}, "on_each_pair's_order": {"agree": 0, "disagree": 0, "too_close_to_tell": 1}, "mean_difference": 0.165, "mean_absolute_difference_as_percent_of_the_mean_size": 20.6, "mean_absolute_difference_in_changes_between_members_as_percent_of_their_mean_size": null}, "RPBE against r²SCAN+rVV10": {"on_each_member's_sign": {"agree": 2, "disagree": 0}, "on_each_pair's_order": {"agree": 0, "disagree": 0, "too_close_to_tell": 1}, "mean_difference": 0.3, "mean_absolute_difference_as_percent_of_the_mean_size": 37.5, "mean_absolute_difference_in_changes_between_members_as_percent_of_their_mean_size": null}}}, {"quantity": "the reaction energy, in eV", "methods_and_checks": ["Plane-wave PAW DFT on slabs in the DFT code, with no zero-point terms. A learned potential proposed the structures, r²SCAN+rVV10 converged them, and any other method is a single point on those. Where 17 saddles from the same search were set against experiments, mostly for small molecules on silicon and metals, r²SCAN+rVV10's energy from the gas was off by 0.38 eV on average (70% of their mean size), and too low in 16. Against seven measured activation energies of eliminations from silanes, halodisilanes and germanes in the gas, r²SCAN+rVV10 with zero-point terms was off by 0.18 eV on average (8%), and missed our mark on the changes between like reactions (0.28 eV off, or about 100% of their mean size). On those molecules ωB97M-V (7%) and CCSD(T) (5%) met our marks. The highest step of one atom's removal didn't predict the measured activation energies of eight whole etches of Si and SiO₂, and missed our mark. Three of those, all by halogens or their atoms, had a stage for which no path to a stable product was found, and the other five were off by 0.8 eV on average (about 80%). RPBE has no dispersion term, so can put a state that dispersion binds, as it does a large adsorbed molecule, far too high. The methods' agreement is therefore also counted without it. A value “on a cluster” is a hybrid's on the slab, corrected to the named method on a cluster that is cut from it, and so isn't independent of that hybrid's."], "members": [{"member": "to *N (a back bond)", "note": "Its own record lists a doubt. It's to the lowest product found. The path's own is -0.11 eV in r²SCAN+rVV10.", "r²SCAN+rVV10": -0.41, "CCSD(T) on a cluster": -0.22, "HSE06-D3(BJ)": -0.21, "rev-vdW-DF2": -0.27, "RPBE": 0.04, "ωB97M-V": -0.28}, {"member": "to *NH (a back bond)", "note": "Its own record lists a doubt. The bond may stay as a dative one, so this is an addition across it.", "r²SCAN+rVV10": 0.2, "CCSD(T) on a cluster": 0.38, "HSE06-D3(BJ)": 0.38, "rev-vdW-DF2": 0.3, "RPBE": 0.87, "ωB97M-V": 0.33}], "agreement": {"margin": 0.03, "all methods but CCSD(T) on a cluster and RPBE": {"on_each_member's_sign": {"agree": 2, "disagree": 0}, "on_each_pair's_order": {"agree": 1, "disagree": 0}}, "all methods": {"on_each_member's_sign": {"agree": 1, "disagree": 1}, "on_each_pair's_order": {"agree": 1, "disagree": 0}}, "HSE06-D3(BJ) against r²SCAN+rVV10": {"on_each_member's_sign": {"agree": 2, "disagree": 0}, "on_each_pair's_order": {"agree": 1, "disagree": 0}, "mean_difference": 0.19, "mean_absolute_difference_as_percent_of_the_mean_size": 62.3, "mean_absolute_difference_in_changes_between_members_as_percent_of_their_mean_size": 3.3}, "rev-vdW-DF2 against r²SCAN+rVV10": {"on_each_member's_sign": {"agree": 2, "disagree": 0}, "on_each_pair's_order": {"agree": 1, "disagree": 0}, "mean_difference": 0.12, "mean_absolute_difference_as_percent_of_the_mean_size": 39.3, "mean_absolute_difference_in_changes_between_members_as_percent_of_their_mean_size": 6.6}, "ωB97M-V against r²SCAN+rVV10": {"on_each_member's_sign": {"agree": 2, "disagree": 0}, "on_each_pair's_order": {"agree": 1, "disagree": 0}, "mean_difference": 0.13, "mean_absolute_difference_as_percent_of_the_mean_size": 42.6, "mean_absolute_difference_in_changes_between_members_as_percent_of_their_mean_size": 0.0}, "CCSD(T) on a cluster against r²SCAN+rVV10": {"on_each_member's_sign": {"agree": 2, "disagree": 0}, "on_each_pair's_order": {"agree": 1, "disagree": 0}, "mean_difference": 0.185, "mean_absolute_difference_as_percent_of_the_mean_size": 60.7, "mean_absolute_difference_in_changes_between_members_as_percent_of_their_mean_size": 1.6}, "RPBE against r²SCAN+rVV10": {"on_each_member's_sign": {"agree": 1, "disagree": 1}, "on_each_pair's_order": {"agree": 1, "disagree": 0}, "mean_difference": 0.56, "mean_absolute_difference_as_percent_of_the_mean_size": 183.6, "mean_absolute_difference_in_changes_between_members_as_percent_of_their_mean_size": 36.1}}}]}